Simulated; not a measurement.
{"material": "amorphous Ti₀.₈Sc₀.₂O₁.₆₃N₀.₁₈ on Si₃Ge", "family": "amorphous insulators on silicon, germanium and other cubic channels", "design": {"channel": "Si3Ge", "host": "Ti", "guest": "Sc", "share": 0.2, "nitrogen": 0.1}, "what": "one cell of amorphous Ti₀.₈Sc₀.₂O₁.₆₃N₀.₁₈", "formula": "Sc8Ti32N8O64", "method": "Quenched from the melt with the learned potential PET-MAD, which also gave the vibrations, and relaxed with its cell in r²SCAN (our DFT code). The gap with vibrations is from one snapshot, so its difference from the gap at rest is noisy. A gap is at Γ. It passes over one filled level for every 20 anions, and up to as many empty ones that are spread over fewer than ten atoms. The number of empty levels that are passed over is 0 in r²SCAN, 0 in HSE06, and in dielectric-dependent PBE0 0 at rest and 2 in the snapshot. So those four gaps may not all end on the same level. With no empty level passed over in each, and the same filled ones, the gaps would be 2.89, 3.92, 4.12 and 3.63 eV. Our DFT code is version 0.2.0, and VASP is version 6.6.1, in our patched build r10. PET-MAD gives forces in two ways, as the gradient of its energy and by a quicker direct prediction, which needn't agree with it. This cell was quenched with the gradient, and the glasses in the method's own check against measurements with the direct forces. The optical permittivity is from r²SCAN in VASP.", "check_against_measurements": {"summary": "This method failed its check, against internal photoemission from one group on 12 channels and photoemission from seven groups on silicon. Between channels, a change in the insulator's conduction edge over the channel's valence edge was 0.68 eV off (root mean square), where 0.5 was allowed and predicting no change gives 0.70. A change of insulator was 0.69 eV off for electrons, against 0.64, and 0.87 for holes, against 0.92. Without silica, both were about twice as far off as predicting no change. Against internal photoemission, the conduction edges of insulators other than silica lay 0.5 eV too low on silicon, on average, and 0.5 eV too high on germanium. Barriers for holes were 0.7 eV too high on average, and Al₂O₃'s and HfO₂'s on silicon 0.9 to 2.3 eV too high. Nine of the alloy channels weren't compared, SiGe among them. The channel's gap, which the barrier for electrons subtracts, is unchecked, as are the density, the permittivity and the bonds.", "properties": {}}, "caveats": ["By our own rule, a cell is partly crystallised if its cations' strongest Bragg peak is over half a perfect crystal's. Glassy ones have 0.15 to 0.4 of it, and some lie between.", "The hybrid's gaps of these glasses can miss those of real films by about 2 eV either way. Silica's is 9.9 eV against a measured 8.9 (Afanas'ev and Stesmans, 2000)."], "quench_ps": 15.0, "partly_crystallised": false, "density_g_cm3": 3.719, "optical_permittivity_zz": 5.389, "gap_ev": {"r2scan": 2.886, "hse06": 3.917, "dielectric_dependent_pbe0": 4.12, "dielectric_dependent_pbe0_with_vibrations": 3.97}, "cations": {"Sc": {"anions_around": 6.5, "median_bond_angstrom": 2.159}, "Ti": {"anions_around": 5.469, "median_bond_angstrom": 1.937}}, "largest_force_left_ev_angstrom": 0.038, "structure_from_learned_potential": {"lattice_angstrom": [[11.055, 0.0, 0.0], [0.0, 11.055, 0.0], [0.0, 0.0, 11.055]], "sites_fractional": [["Sc", 0.082, 0.4272, 0.4924], ["O", 0.9381, 0.1783, 0.8848], ["Ti", 0.8787, 0.753, 0.8217], ["O", 0.5535, 0.5026, 0.6564], ["Ti", 0.7526, 0.4534, 0.3975], ["Ti", 0.283, 0.1214, 0.9039], ["Sc", 0.2191, 0.2652, 0.6736], ["O", 0.6688, 0.5891, 0.0795], ["O", 0.8891, 0.8045, 0.6251], ["N", 0.1898, 0.7949, 0.0062], ["O", 0.7446, 0.671, 0.7755], ["Ti", 0.3172, 0.79, 0.5917], ["Ti", 0.5053, 0.0576, 0.6497], ["O", 0.1458, 0.0402, 0.8121], ["O", 0.1552, 0.8328, 0.6363], ["O", 0.4271, 0.8815, 0.1384], ["O", 0.4914, 0.1347, 0.5038], ["Ti", 0.6973, 0.3806, 0.6805], ["O", 0.8921, 0.177, 0.2144], ["Sc", 0.4216, 0.4497, 0.5241], ["O", 0.1751, 0.9313, 0.2107], ["O", 0.1597, 0.59, 0.6054], ["Sc", 0.0627, 0.1053, 0.1658], ["Ti", 0.6571, 0.6418, 0.6442], ["O", 0.2024, 0.2735, 0.8747], ["O", 0.8254, 0.122, 0.4823], ["O", 0.3645, 0.1528, 0.7273], ["O", 0.9837, 0.5883, 0.4639], ["O", 0.546, 0.9909, 0.8144], ["O", 0.0757, 0.386, 0.6763], ["Ti", 0.2698, 0.6468, 0.011], ["Ti", 0.1091, 0.526, 0.7548], ["O", 0.5938, 0.8271, 0.9602], ["O", 0.0103, 0.4371, 0.8934], ["O", 0.8799, 0.7178, 0.9878], ["Ti", 0.0358, 0.6358, 0.306], ["Ti", 0.4496, 0.3028, 0.7946], ["O", 0.7862, 0.9053, 0.4023], ["Ti", 0.9357, 0.1903, 0.5873], ["O", 0.6587, 0.7503, 0.526], ["N", 0.9352, 0.0434, 0.6655], ["O", 0.2939, 0.8195, 0.4267], ["Ti", 0.1348, 0.9259, 0.3696], ["Sc", 0.532, 0.7306, 0.1122], ["O", 0.6638, 0.9969, 0.6196], ["O", 0.1979, 0.6597, 0.2938], ["Sc", 0.4145, 0.5673, 0.7863], ["Ti", 0.2468, 0.1938, 0.395], ["Ti", 0.6811, 0.7594, 0.3585], ["Ti", 0.2571, 0.4912, 0.221], ["O", 0.9296, 0.5266, 0.1994], ["Ti", 0.1466, 0.3826, 0.0002], ["N", 0.3497, 0.4014, 0.7009], ["O", 0.8124, 0.9236, 0.8385], ["Ti", 0.8822, 0.3319, 0.8728], ["Ti", 0.3644, 0.68, 0.358], ["Ti", 0.8227, 0.0594, 0.3316], ["O", 0.3102, 0.7508, 0.769], ["Ti", 0.0282, 0.7164, 0.5756], ["O", 0.3667, 0.5028, 0.3517], ["O", 0.9162, 0.3656, 0.4196], ["O", 0.595, 0.3686, 0.4322], ["O", 0.1079, 0.454, 0.3085], ["O", 0.9674, 0.749, 0.1949], ["N", 0.2949, 0.3686, 0.1078], ["O", 0.9988, 0.0126, 0.3283], ["O", 0.0487, 0.7895, 0.4233], ["O", 0.2728, 0.3311, 0.4942], ["N", 0.6648, 0.1208, 0.2969], ["O", 0.773, 0.3712, 0.251], ["O", 0.1519, 0.543, 0.0833], ["O", 0.0887, 0.2157, 0.5358], ["O", 0.2346, 0.5438, 0.8713], ["O", 0.2281, 0.0406, 0.4464], ["Ti", 0.1853, 0.8699, 0.8173], ["O", 0.7909, 0.3298, 0.011], ["O", 0.1329, 0.2203, 0.2924], ["Ti", 0.6725, 0.9659, 0.9196], ["Ti", 0.4658, 0.8299, 0.8365], ["O", 0.7123, 0.792, 0.1873], ["O", 0.3663, 0.623, 0.1546], ["O", 0.9871, 0.6373, 0.7443], ["O", 0.8437, 0.2919, 0.6912], ["O", 0.756, 0.5004, 0.569], ["O", 0.3333, 0.9444, 0.9024], ["O", 0.0452, 0.3052, 0.0992], ["O", 0.3937, 0.2048, 0.2903], ["O", 0.493, 0.4379, 0.8919], ["O", 0.4294, 0.2062, 0.9425], ["O", 0.5177, 0.7289, 0.3109], ["Ti", 0.9481, 0.3611, 0.2449], ["Ti", 0.9686, 0.0224, 0.8304], ["O", 0.9863, 0.9812, 0.0456], ["N", 0.0251, 0.8485, 0.8551], ["O", 0.4136, 0.9187, 0.6346], ["N", 0.2622, 0.1071, 0.0703], ["Ti", 0.8055, 0.6553, 0.1542], ["O", 0.526, 0.7193, 0.7317], ["Ti", 0.5482, 0.2107, 0.3702], ["Ti", 0.8085, 0.9498, 0.5732], ["Ti", 0.2903, 0.9311, 0.084], ["Sc", 0.7205, 0.214, 0.1397], ["N", 0.753, 0.6117, 0.3306], ["O", 0.3913, 0.6442, 0.5286], ["O", 0.5853, 0.2536, 0.7068], ["O", 0.6925, 0.0747, 0.0295], ["Sc", 0.6367, 0.4329, 0.0004], ["O", 0.7332, 0.4334, 0.827], ["O", 0.5573, 0.3067, 0.1214], ["Ti", 0.0162, 0.8226, 0.0414], ["Ti", 0.3963, 0.2409, 0.1124], ["O", 0.4278, 0.6848, 0.9467]]}, "structure_after_r2scan": {"lattice_angstrom": [[10.987, 0.016, -0.015], [0.016, 11.065, -0.051], [-0.015, -0.051, 11.119]], "sites_fractional": [["Sc", 0.0738, 0.3919, 0.4719], ["O", 0.9321, 0.1808, 0.8793], ["Ti", 0.8839, 0.7475, 0.8186], ["O", 0.5561, 0.5078, 0.6631], ["Ti", 0.7482, 0.4568, 0.3943], ["Ti", 0.2799, 0.1193, 0.9052], ["Sc", 0.2168, 0.2614, 0.6736], ["O", 0.6681, 0.5959, 0.0785], ["O", 0.8906, 0.7994, 0.6264], ["N", 0.1872, 0.7892, 0.0412], ["O", 0.7397, 0.6783, 0.7716], ["Ti", 0.3117, 0.7631, 0.5915], ["Ti", 0.4886, 0.0422, 0.6409], ["O", 0.138, 0.0544, 0.8009], ["O", 0.1484, 0.8511, 0.6202], ["O", 0.426, 0.885, 0.1357], ["O", 0.4779, 0.1312, 0.4953], ["Ti", 0.6996, 0.3958, 0.687], ["O", 0.8933, 0.18, 0.2172], ["Sc", 0.4257, 0.4426, 0.5254], ["O", 0.1936, 0.9518, 0.2342], ["O", 0.1867, 0.6311, 0.6241], ["Sc", 0.0706, 0.1106, 0.1785], ["Ti", 0.6502, 0.6529, 0.6416], ["O", 0.204, 0.2745, 0.8689], ["O", 0.8149, 0.1262, 0.4893], ["O", 0.368, 0.1492, 0.7223], ["O", 0.0104, 0.5767, 0.4727], ["O", 0.5352, 0.9818, 0.8076], ["O", 0.1032, 0.4104, 0.6556], ["Ti", 0.2689, 0.6463, 0.0221], ["Ti", 0.1208, 0.5367, 0.7521], ["O", 0.5888, 0.8303, 0.9624], ["O", 0.0193, 0.436, 0.8865], ["O", 0.8829, 0.7143, 0.9847], ["Ti", 0.0321, 0.6338, 0.311], ["Ti", 0.4556, 0.2971, 0.791], ["O", 0.7883, 0.909, 0.3992], ["Ti", 0.9168, 0.1785, 0.6088], ["O", 0.6669, 0.7679, 0.5283], ["N", 0.9151, 0.0281, 0.6756], ["O", 0.288, 0.8034, 0.4288], ["Ti", 0.138, 0.9278, 0.3848], ["Sc", 0.532, 0.7324, 0.1137], ["O", 0.6528, 0.9951, 0.6168], ["O", 0.1921, 0.6505, 0.2907], ["Sc", 0.4193, 0.5598, 0.7964], ["Ti", 0.2804, 0.178, 0.3952], ["Ti", 0.6837, 0.7628, 0.3569], ["Ti", 0.2501, 0.4813, 0.222], ["O", 0.9234, 0.5326, 0.1885], ["Ti", 0.1506, 0.3775, 0.9976], ["N", 0.3571, 0.3968, 0.7008], ["O", 0.8139, 0.9156, 0.8513], ["Ti", 0.8855, 0.3393, 0.8772], ["Ti", 0.3648, 0.6709, 0.351], ["Ti", 0.8289, 0.0662, 0.3387], ["O", 0.3001, 0.7632, 0.7723], ["Ti", 0.0319, 0.7185, 0.5738], ["O", 0.3565, 0.4938, 0.3547], ["O", 0.9036, 0.3721, 0.3994], ["O", 0.5906, 0.3679, 0.4335], ["O", 0.0982, 0.4447, 0.297], ["O", 0.9661, 0.7529, 0.1942], ["N", 0.2994, 0.3662, 0.1051], ["O", 0.0021, 0.0177, 0.339], ["O", 0.0401, 0.7851, 0.4185], ["O", 0.2765, 0.3126, 0.4959], ["N", 0.6703, 0.1183, 0.2925], ["O", 0.7537, 0.3782, 0.2431], ["O", 0.1528, 0.5354, 0.0816], ["O", 0.0646, 0.2172, 0.5581], ["O", 0.2406, 0.5463, 0.8737], ["O", 0.2268, 0.0412, 0.467], ["Ti", 0.1781, 0.8883, 0.7855], ["O", 0.8079, 0.3389, 0.0263], ["O", 0.1562, 0.2141, 0.3056], ["Ti", 0.6659, 0.9642, 0.912], ["Ti", 0.4534, 0.8296, 0.8422], ["O", 0.7104, 0.7974, 0.1882], ["O", 0.3689, 0.6202, 0.1625], ["O", 0.9845, 0.6304, 0.7382], ["O", 0.8499, 0.3096, 0.6949], ["O", 0.7506, 0.509, 0.5652], ["O", 0.3178, 0.9446, 0.9036], ["O", 0.048, 0.3013, 0.0981], ["O", 0.4122, 0.1993, 0.2798], ["O", 0.4983, 0.4313, 0.8939], ["O", 0.4284, 0.1991, 0.9382], ["O", 0.5197, 0.7261, 0.3119], ["Ti", 0.9285, 0.3694, 0.2215], ["Ti", 0.9611, 0.0215, 0.8377], ["O", 0.0008, 0.9833, 0.0511], ["N", 0.0339, 0.8465, 0.8526], ["O", 0.4014, 0.9101, 0.6221], ["N", 0.2585, 0.111, 0.0693], ["Ti", 0.8084, 0.6663, 0.1471], ["O", 0.5138, 0.7214, 0.7303], ["Ti", 0.5565, 0.2064, 0.373], ["Ti", 0.7944, 0.9349, 0.57], ["Ti", 0.2846, 0.9324, 0.0901], ["Sc", 0.7215, 0.2079, 0.1349], ["N", 0.7618, 0.6183, 0.3329], ["O", 0.4051, 0.6355, 0.5212], ["O", 0.5949, 0.2659, 0.703], ["O", 0.6881, 0.0811, 0.0138], ["Sc", 0.6431, 0.4347, 0.0065], ["O", 0.7387, 0.4385, 0.8394], ["O", 0.5623, 0.3023, 0.1085], ["Ti", 0.0179, 0.8221, 0.0436], ["Ti", 0.4017, 0.2382, 0.1056], ["O", 0.4238, 0.6858, 0.9497]]}, "run_times": ["r²SCAN and HSE06 on the channel's crystal in our DFT code (8 atoms): 120 s on 16 vCPUs (Intel Xeon).", "melt and quench of the insulator on the channel with PET-MAD, 10 runs (227 atoms): 478 to 1,334 s each on 16 vCPUs (AMD EPYC, Intel Xeon).", "r²SCAN relaxation of the stack in our DFT code, 10 runs (227 atoms): 184 to 626 s each on 16 vCPUs (AMD EPYC, Intel Xeon).", "melt, quench and vibrations of the glass with PET-MAD, on its energy's gradient, 6 runs (112 atoms): 3,132 to 5,152 s each on 4 vCPUs (AMD EPYC).", "r²SCAN relaxation of the glass in our DFT code, 6 runs (112 atoms): 120 to 508 s each on 16 vCPUs (AMD EPYC).", "levels of the glass in our DFT code, once with HSE06 and twice with dielectric-dependent PBE0, 6 runs (112 atoms): 300 to 1,060 s each on 16 vCPUs (AMD EPYC, Intel Xeon)."]}